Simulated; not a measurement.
{"formula": "K2Mn2CrO6", "space_group": "C2", "property": "relaxed structure and formation energy", "method": {"name": "r²SCAN+U (U = 1.7 eV on Mn and 1 eV on Cr)", "program": "dft", "known_error": "On oxides and halides with a U in our tests, it missed measured formation enthalpies by 0.03 eV per atom and volumes by 1% on average. Its competing phases and elements may have used any of our builds. Put on one zero, their energies agreed within 0.13 meV per atom in nine of ten, but about one magnetic run in fifty ended in another state."}, "notes": ["A learned potential took the relaxation's first steps, and DFT finished it. No distortion of lower symmetry was looked for, except any that an order of spins or orbitals brings, so the crystal may be unstable against one.", "The hull is built from a list of measured and predicted phases of these elements, in the same method. Most of those were relaxed by a learned potential and then loosely by DFT, which in a few left the potential's cell as it was.", "The energies of the metals with a U, and of O₂, F₂ and Cl₂, each have a shift that is fitted to measured formation enthalpies.", "A label such as K1 counts that element's sites, in the structure's order.", "The formation energy is relative to bcc K, Mn's fitted energy, Cr's fitted energy and O₂'s fitted energy.", "Our list of phases has no other structure of this formula, so none was compared.", "In our tests on oxides, the gap in r²SCAN with a U missed measured ones by 0.5 eV on average, and was about as often too wide as too narrow.", "r²SCAN+U can choose the wrong magnetic order, or give one to a crystal that really has none.", "With a U, an order of the d orbitals can distort a crystal far more than it really does."], "caution": "Some of these results are doubtful; see the notes after them.", "values": {"formation_energy_eV_per_atom": -2.058, "energy_above_hull_meV_per_atom": 22, "band_gap_eV": 1.27, "gap_is_direct": false, "least_direct_gap_eV": 1.54, "density_g_per_cm3": 3.95, "volume_Å3_per_atom": 12.84, "magnetic_order": "ferrimagnetic", "kind_of_order_is_decided_in_this_method": false, "net_moment_μB_per_formula_unit": 2.0, "dimensions_of_bonding": 3, "is_polar": true, "nearest_neighbours_Å": {"Mn–O": 1.88, "Cr–O": 1.98, "K–O": 2.6}, "neighbours": {"K1": "6 O (2 at 2.63, 2 at 2.69 and 2 at 2.78 Å)", "K2": "6 O (2 at 2.60, 2 at 2.65 and 2 at 2.71 Å)", "Mn1": "6 O (2 at 1.88, 2 at 1.95 and 2 at 1.98 Å) [MnO₆ octahedron, angles 83 to 97°]", "Mn2": "6 O (2 at 1.95, 2 at 1.97 and 2 at 2.18 Å) [MnO₆ octahedron, uneven bonds, angles 79 to 99°]", "Cr": "6 O (2 at 1.98, 2 at 2.01 and 2 at 2.03 Å) [CrO₆ octahedron, angles 80 to 98°]", "O1": "2 Mn at 1.88 and 2.18 Å, 1 Cr at 1.98 Å and 2 K at 2.60 and 2.63 Å", "O2 and O3": "2 Mn at 1.95 to 1.98 Å, 1 Cr at 2.01 to 2.03 Å and 2 K at 2.65 to 2.78 Å"}, "shortest_distances_of_other_pairs_Å": {"Mn–Cr": 2.89, "Mn–Mn": 2.91, "K–K": 2.96, "K–Mn": 3.51, "K–Cr": 3.53}, "lowest_mixture_of_other_formulas": [{"formula": "KMnO2", "space_group": "P2_1/m", "share_of_atoms": 0.364, "formation_energy_eV_per_atom": -1.967, "structure_is_from": "the Materials Project"}, {"formula": "KMn2O4", "space_group": "Pmmn", "share_of_atoms": 0.212, "formation_energy_eV_per_atom": -2.007, "structure_is_by_analogy": true}, {"formula": "K2CrO4", "space_group": "Pnma", "share_of_atoms": 0.212, "formation_energy_eV_per_atom": -2.085, "structure_is_from": "the Materials Project"}, {"formula": "MnCr2O4", "space_group": "Fd-3m", "share_of_atoms": 0.212, "formation_energy_eV_per_atom": -2.338, "structure_is_by_analogy": true}], "energy_above_that_mixture_meV_per_atom": 22}, "structure": {"cell": {"a": 5.244, "b": 8.754, "c": 6.425, "beta": 106.67}, "sites": [["K", "2a", 0, 0, 0], ["K", "2a", 0, 0.3381, 0], ["Mn", "2b", 0, 0.5004, 0.5], ["Mn", "2b", 0, 0.833, 0.5], ["Cr", "2b", 0, 0.1704, 0.5], ["O", "4c", 0.1974, 0.3427, 0.672], ["O", "4c", 0.2174, 0.6664, 0.6607], ["O", "4c", 0.2285, 0.9993, 0.6591]], "relaxed_in": "r²SCAN+U (U = 1.7 eV on Mn and 1 eV on Cr)", "before_relaxation": {"source": "a calculated one from the Alexandria database", "space_group": "C2/m", "cell": {"a": 5.185, "b": 9.242, "c": 6.413, "beta": 104.99}, "sites": [["K", "4g", 0, 0.1642, 0], ["Mn", "4h", 0, 0.3347, 0.5], ["Cr", "2c", 0, 0, 0.5], ["O", "4i", 0.2786, 0, 0.3322], ["O", "8j", 0.228, 0.1665, 0.6632]]}}, "notes_on_the_results": {"notes": ["The lowest orders lie so close that the rougher and the final runs rank them differently, so the kind of order isn't decided.", "The crystal's relaxation began in space group C2/m with 11 atoms in the primitive cell, and didn't keep that symmetry.", "Through its 6 O, each Mn shares edges with 3 Mn and 3 Cr. Through its 6 O, Cr shares edges with 6 Mn. That count leaves out K.", "Against the structure on which the magnetic orders were first compared, the lowest one's relaxation shifts atoms by up to 0.10 Å.", "Occupations of the d shells' natural orbitals, out of 1 for each spin, with U = 1 eV on Cr and 1.7 eV on Mn: Mn1, majority 0.99 × 3, 0.52, 0.51 and minority 0.32, 0.30, 0.12, 0.11 × 2; Mn2, majority 1.00, 0.99 × 2, 0.98, 0.45 and minority 0.25, 0.17, 0.08, 0.07, 0.06; Cr, majority 0.98 × 2, 0.97, 0.32, 0.31 and minority 0.25, 0.24, 0.10, 0.09, 0.08.", "The electrons with a U may settle in several states, and this is the lowest that a search found in this cell. The orbitals with a U have less symmetry than the starting structure, and the atoms were free to follow.", "The band gap runs from the top of the valence bands at the zone-boundary point k = (0, 0, 0.5) in the minority spin to the bottom of the conduction bands at a point near k = (0.51, 0, −0.51) in the other. The least direct gap within one spin lies at a point near k = (0.19, 0.94, −0.41). Here k is in the reciprocal axes of the conventional cell."]}, "run_times": {"relaxation_and_ground_state": ["The learned potential PET-OMat, first guess at the structure, which DFT may not use (11 atoms): 8 s on 4 vCPUs (Intel Xeon).", "r²SCAN+U single point, 35 runs (spin-polarised): from 15 s (11 atoms, 63 k-points) to 53 s (11 atoms, 135 k-points, light settings) on 4 vCPUs (Intel Xeon), summing to 17 min.", "r²SCAN+U single point, 26 runs (spin-polarised): from 6 s (22 atoms, 72 k-points, light settings) to 34 s (22 atoms, 147 k-points) on 16 vCPUs, summing to 6.3 min.", "r²SCAN+U search for the lowest filling of the orbitals, 3 runs (11 atoms, 18 k-points, spin-polarised, light settings): 20 to 64 s each on 4 vCPUs (Intel Xeon), summing to 2.1 min.", "r²SCAN+U relaxation, 9 runs (spin-polarised): from 16 s (11 atoms, 63 k-points, 8 steps) to 38 s (22 atoms, 40 k-points, 10 steps) on 16 vCPUs (Intel Xeon), summing to 3.7 min.", "r²SCAN+U single point with band energies, 3 runs (11 atoms, 294 k-points, spin-polarised): from 20 s (bands at 35 k-points) to 38 s (bands at 139 k-points) on 16 vCPUs (Intel Xeon), summing to 84 s.", "Together these used 4.3 vCPU-hours."]}}